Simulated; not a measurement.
{"about": "The threshold displacement energy is the least kinetic energy that one atom of a crystal has to be given for a defect to be left behind. It decides which ions and electrons damage the crystal in plasma etching, ion implantation and electron microscopy, and it depends strongly on the direction of the kick.", "case": "C, bonded to 4 Si, in SiC (4H structure), kicked in one direction (random direction 5, along [0.01 0.04 −0.05 1], 69° from pointing at a bonded neighbour)", "series": ["Displacing C, bonded to 4 Si, in SiC (4H structure), as the kick's direction (indexed in hexagonal axes) changes", "Displacing an atom X, bonded to 4 A, in crystals AX of the 4H structure, with the kick's direction fixed (random direction 5, along [0.01 0.04 −0.05 1], 69° from pointing at a bonded neighbour), as the crystal changes"], "method": "Born–Oppenheimer molecular dynamics in r²SCAN, in VASP (plane waves to 400 eV, the PAW files Si_GW, C_GW_new, the Γ point alone, no spin, and Gaussian smearing of 0.1 eV), in a cell of 192 atoms at the lattice constants of r²SCAN. One atom of the relaxed crystal is given the kick, and our own velocity Verlet integrator moves the atoms on VASP's forces. Friction on the half of the atoms that lie farthest from the kick stands in for the rest of the crystal. A trajectory ends once every atom is back on a site of its own element, though not necessarily its first one, or once the damage has stopped changing. What is left is then relaxed, and counts as damage if an atom is still out of place and the cell lies over 0.5 eV above the perfect one. The kick is raised in strides of 20%, or more while no atom gets far, and the first stride that leaves damage is halved. Where an atom first went over 1.8 bonds and came back, at under two thirds of the threshold, the kicks 9.5% on either side are tried too. Of this element's two sites, the struck one is that with an atom of the other element 3.15 Å away along c.", "limits": "The nuclei are classical and start at rest, with no thermal or zero-point motion, which would blur the threshold. The electrons stay in their lowest state without spin, so excited states and doping play no part. The cell as a whole is neutral, though a vacancy and an interstitial in it can take opposite charges. Damage counts as lasting if it's still there at the end, however small the barrier to its healing, so much of it may not survive at room temperature. A stronger kick doesn't always leave more damage, and a narrow window of damage can be missed between the kicks that were tried, or below them.", "tests_of_the_method": "The cell's size, the friction and the rules for ending a trajectory were tested without DFT, on 180 thresholds in eight classical models of Si, diamond, SiC, GaN, CdTe, quartz and MgO, against longer runs in cells of about 4,000 atoms with no friction, and with the damage relaxed in both. Of the thresholds for any damage, 60% were the same and 86% within 20%, but 8% differed by over a factor of 1.5, and those for a vacancy and an interstitial did about as well. In the same models a search in steps of 9.5% found a lower window of damage in a tenth of the cases, a median 30% lower. The PAW files' errors at short range are from two free atoms' energy in r²SCAN, in VASP at 400 eV, less that with all electrons, in PySCF. Of 24 relaxed vacancy–interstitial pairs that were drawn at random (in Al2O3, AlN, GaAs, Ge, MgO, Si3N4, SiC, SiGe, SiO2), and run for 0.5 ps at about 250 K, 24 lasted. ", "lab_check": "In tetrahedral semiconductors this method passed its check against measurements. It sets r²SCAN's least threshold for a vacancy and an interstitial, over 10 to 16 directions, against one study's least threshold for each atom, as measured by irradiation with electrons: Si in Si, 10.4 against 12.9 eV (−19%, Loferski and Rappaport, Phys. Rev. 111, 432 (1958)); Ge in Ge, 9.52 against 14.5 eV (−34%, Loferski and Rappaport, Phys. Rev. 111, 432 (1958)); C in diamond, 31.1 against 35 eV (−11%, Phys. Rev. B 14, 3690 (1976)); C in SiC (3C), 18 against 21 eV (−14%, Limoge, C. R. Physique 9, 370 (2008)); As in GaAs, 10.4 against 10 eV (+4%, Barry et al., IEEE Trans. Nucl. Sci. 37, 1726 (1990)); P in InP, 10.4 against 8 eV (+30%, Massarani and Bourgoin, Phys. Rev. B 34, 2470 (1986)); Ga in GaN, 23.7 against 19 eV (+25%, IEEE Trans. Nucl. Sci. (2002)). The median error is 19%, against a pass mark of 25%. Of the 13 pairs whose measured values differ by a factor of 1.5 or more, 11 are in the right order, against a mark of 80%, and the error in their log ratios is 32% of those ratios' size, against a mark of 50%. Our rule for an empty site was changed after InP's first results had been seen. That is 7 of the 14 atoms that were planned, and the rest were left out for their cost and their little use in chips. Indium in InP wasn't among them, as its two measurements disagree (3 to 4 eV, and 6.7), but our 10.4 eV is at least 55% over both, and with 6.7 the pairs' order would just miss its mark. Our damage may be among any element and has to last only a picosecond or less, whereas a measurement is put down to one element, and sees only defects that last far longer.", "crystal_in_r²SCAN": {"name": "SiC (4H structure)", "axes_in_which_directions_are_indexed_Å": {"a": [3.077, 0.0, 0.0], "b": [-1.539, 2.665, 0.0], "c": [0.0, 0.0, 10.075]}, "volume_per_atom_Å³": 10.33, "masses_Da": {"Si": 28.08, "C": 12.01}, "shortest_distance_between_the_supercell's_images_Å": 13.7, "the_struck_atom's_bonds_Å": {"Si": [1.88, 1.89, 1.89, 1.89]}, "the_struck_atom's_Bader_charge": -2.74, "mean_Bader_charges": {"Si": 2.74, "C": -2.74}}, "direction": {"name": "random direction 5, along [0.01 0.04 −0.05 1], 69° from pointing at a bonded neighbour", "unit_vector": [0.003, 0.025, 1.0], "atoms_near_its_line": [{"element": "Si", "ahead_Å": 0.6, "aside_Å": 1.79}, {"element": "Si", "ahead_Å": 0.61, "aside_Å": 1.78}, {"element": "Si", "ahead_Å": 0.67, "aside_Å": 1.76}, {"element": "C", "ahead_Å": 2.5, "aside_Å": 1.81}, {"element": "C", "ahead_Å": 2.51, "aside_Å": 1.8}, {"element": "C", "ahead_Å": 2.57, "aside_Å": 1.71}, {"element": "Si", "ahead_Å": 3.15, "aside_Å": 0.08}]}, "threshold_displacement_energy_in_r²SCAN": {"for_any_lasting_damage": {"eV": 64.5, "between_eV": [61.6, 67.5]}, "for_a_vacancy_and_an_interstitial": {"eV": 77.5, "between_eV": [74.0, 81.0]}, "about": "Each is the middle of the two kicks that it lies between. The second needs an empty site: one that is left over when as many sites as possible are each given an atom of their own, within 0.8 of their shortest bond, or 0.65 for an atom of another element that has a nearer site. The second is usually sought up to three times the first, or 153 eV. The first also counts switched bonds and swapped atoms, if they cost over 0.5 eV. Either counts damage among any of the crystal's elements, and not only the struck one."}, "kicks_tried_in_r²SCAN": [{"kick_eV": 11.9, "outcome": "no damage: the crystal healed", "farthest_move_of_the_struck_atom_Å": 1.53, "most_kinetic_energy_of_another_atom_eV": 1.3, "fs": 117, "steps": 69, "drift_in_energy_as_percent_of_the_kick": 0.9}, {"kick_eV": 14.3, "outcome": "no damage: the crystal healed", "farthest_move_of_the_struck_atom_Å": 1.66, "most_kinetic_energy_of_another_atom_eV": 2.0, "fs": 79, "steps": 57, "drift_in_energy_as_percent_of_the_kick": 0.5}, {"kick_eV": 17.2, "outcome": "no damage: the crystal healed", "farthest_move_of_the_struck_atom_Å": 1.78, "most_kinetic_energy_of_another_atom_eV": 2.5, "fs": 66, "steps": 52, "drift_in_energy_as_percent_of_the_kick": 0.1}, {"kick_eV": 20.6, "outcome": "no damage: the crystal healed", "farthest_move_of_the_struck_atom_Å": 1.87, "most_kinetic_energy_of_another_atom_eV": 4.3, "fs": 59, "steps": 57, "drift_in_energy_as_percent_of_the_kick": 0.0}, {"kick_eV": 24.8, "outcome": "no damage: the crystal healed", "farthest_move_of_the_struck_atom_Å": 1.95, "most_kinetic_energy_of_another_atom_eV": 7.1, "fs": 73, "steps": 68, "drift_in_energy_as_percent_of_the_kick": 0.2}, {"kick_eV": 29.7, "outcome": "no damage: the crystal healed", "farthest_move_of_the_struck_atom_Å": 2.02, "most_kinetic_energy_of_another_atom_eV": 10.4, "fs": 137, "steps": 112, "drift_in_energy_as_percent_of_the_kick": 0.1}, {"kick_eV": 35.7, "outcome": "no damage: the crystal healed", "farthest_move_of_the_struck_atom_Å": 2.08, "most_kinetic_energy_of_another_atom_eV": 14.6, "fs": 213, "steps": 147, "drift_in_energy_as_percent_of_the_kick": -0.1}, {"kick_eV": 42.8, "outcome": "no damage: the crystal healed", "farthest_move_of_the_struck_atom_Å": 2.15, "most_kinetic_energy_of_another_atom_eV": 19.9, "fs": 110, "steps": 102, "drift_in_energy_as_percent_of_the_kick": -0.2}, {"kick_eV": 51.4, "outcome": "no damage: the crystal healed", "farthest_move_of_the_struck_atom_Å": 2.2, "most_kinetic_energy_of_another_atom_eV": 26.1, "fs": 112, "steps": 104, "drift_in_energy_as_percent_of_the_kick": -0.2}, {"kick_eV": 61.6, "outcome": "no damage: the crystal healed", "farthest_move_of_the_struck_atom_Å": 2.26, "most_kinetic_energy_of_another_atom_eV": 34.0, "fs": 169, "steps": 134, "drift_in_energy_as_percent_of_the_kick": -0.5}, {"kick_eV": 67.5, "outcome": "damage with no empty site (atoms on another element's site: 1 C and 1 Si)", "farthest_move_of_the_struck_atom_Å": 2.29, "most_kinetic_energy_of_another_atom_eV": 38.2, "fs": 769, "steps": 404, "drift_in_energy_as_percent_of_the_kick": -1.8}, {"kick_eV": 74.0, "outcome": "damage with no empty site (atoms on another element's site: 1 C and 1 Si)", "farthest_move_of_the_struck_atom_Å": 2.32, "most_kinetic_energy_of_another_atom_eV": 43.2, "fs": 889, "steps": 485, "drift_in_energy_as_percent_of_the_kick": -1.6}, {"kick_eV": 81.0, "outcome": "damage (empty sites: 1 C; atoms between sites or sharing one: 1 C and 2 Si)", "farthest_move_of_the_struck_atom_Å": 2.36, "most_kinetic_energy_of_another_atom_eV": 48.4, "fs": 556, "steps": 313, "drift_in_energy_as_percent_of_the_kick": -1.4}, {"kick_eV": 88.7, "outcome": "damage (empty sites: 1 C and 1 Si; atoms between sites or sharing one: 2 C and 4 Si)", "farthest_move_of_the_struck_atom_Å": 2.39, "most_kinetic_energy_of_another_atom_eV": 53.4, "fs": 559, "steps": 307, "drift_in_energy_as_percent_of_the_kick": -1.2}], "course_of_the_weakest_damaging_kick_in_r²SCAN": {"kick_eV": 67.5, "columns": ["fs", "the struck atom's distance from its site, Å", "its kinetic energy, eV", "the cell's potential energy, eV"], "rows": [[2.4, 0.78, 63.58, 3.93], [3.44, 1.11, 60.9, 6.57], [4.86, 1.55, 55.24, 12.15], [7.12, 2.14, 22.78, 41.63], [10.87, 2.13, 9.31, 19.04], [16.29, 1.53, 11.94, 21.0], [24.01, 0.7, 11.49, 37.67], [35.81, 0.9, 5.82, 35.95], [53.39, 1.79, 1.51, 51.29], [80.73, 1.61, 0.83, 47.75], [121.0, 1.1, 0.54, 32.89], [181.81, 0.21, 0.63, 29.47], [269.81, 0.41, 0.93, 23.17], [405.25, 0.29, 1.61, 18.97], [609.22, 0.47, 0.18, 14.21]], "highest_potential_energy": {"eV": 51.58, "as_percent_of_the_kick": 76, "fs": 51.4, "the_struck_atom's_distance_from_its_site_Å": 1.75}, "most_kinetic_energy_of_another_atom": {"element": "Si", "eV": 38.16, "fs": 10.2}, "closest_approaches_Å": {"C–C": 1.26, "C–Si": 0.98, "Si–Si": 1.91}, "error_of_the_PAW_files_for_two_free_atoms_that_close_as_percent_of_the_kick": {"C–C": 0.0, "C–Si": 0.9}}, "what_it_leaves_in_r²SCAN": {"kick_eV": 67.5, "the_struck_atom_ends": "on its own site, 0.0 Å from its start", "empty_sites": [], "atoms_out_of_place": 2, "those_atoms": [{"atom": "another C (number 5)", "moved_Å": 2.12, "nearest_site": "Si", "from_that_site_Å": 0.23, "neighbours_Å": [["C", 1.65], ["C", 1.65], ["C", 1.65], ["Si", 1.85]]}, {"atom": "another Si (number 1)", "moved_Å": 1.62, "nearest_site": "C", "from_that_site_Å": 0.27, "neighbours_Å": [["C", 1.85], ["Si", 2.19], ["Si", 2.19], ["Si", 2.19]]}], "atoms_that_took_a_like_atom's_site": 0, "stored_as_percent_of_the_kick": 9}, "energies_by_method": {"about": "Single points in VASP, without spin, on the r²SCAN structures from the kick of 67.5 eV, each less the perfect cell's energy in the same method. They show how far the methods agree on the energies behind the threshold, and aren't thresholds themselves.", "potential_energy_of_its_highest_frame": {"r²SCAN": {"eV": 51.58}, "PBEsol": {"eV": 47.7, "percent_over_r²SCAN": -7.5}, "RPBE": {"eV": 48.82, "percent_over_r²SCAN": -5.3}, "HSE06": {"eV": 52.6, "percent_over_r²SCAN": 2.0}, "with_other_settings": {"r²SCAN on four k-points": {"eV": 51.49, "percent_over_r²SCAN": -0.2}}, "the_methods_agree_on_its_sign": true}, "spin": "In r²SCAN, a start from parallel moments on the atoms around the damage finds no lower state with spin."}, "projectiles_from_r²SCAN's_threshold_for_any_damage": {"about": "The least energy with which each could hand a free atom of this element 64.5 eV, in one head-on collision. These aren't a real ion's thresholds: it loses energy on its way in and pushes on several atoms at once, but in a compound can hand on more by way of another element's atom.", "ions_eV": {"H": 226.0, "He": 86.0, "B": 64.7, "F": 68.0, "Ar": 90.7, "As": 135.0, "Xe": 210.0}, "electron_keV": 278.0}, "structures": {"about": "Lengths are in Å, positions are Cartesian, and atoms are counted from 0.", "primitive_cell": {"symbols": ["Si", "Si", "Si", "Si", "C", "C", "C", "C"], "cell": [[3.0771, 0.0, 0.0], [-1.5386, 2.6649, 0.0], [0.0, 0.0, 10.075]], "positions": [[1.5386, 2.6649, 10.0748], [0.0, 0.0, 5.0373], [0.0, 1.7766, 2.519], [1.5386, 0.8883, 7.5565], [0.0, 0.0, 1.8881], [0.0, 0.0, 6.9256], [0.0, 1.7766, 4.4136], [1.5386, 0.8883, 9.4511]]}, "struck_atom_of_the_primitive_cell": 4, "supercell_in_primitive_vectors": [[-3, 0, 1], [3, 0, 1], [5, 4, 0]], "struck_atom_of_the_supercell": {"number": 4, "starts_at": [-6.155, 0.0, 11.963]}, "supercell_after_the_kick_of_67.5_eV": {"symbols": ["Si", "Si", "Si", "Si", "C", "C", "C", "C", "Si", "Si", "Si", "Si", "C", "C", "C", "C", "Si", "Si", "Si", "Si", "C", "C", "C", "C", "Si", "Si", "Si", "Si", "C", "C", "C", "C", "Si", "Si", "Si", "Si", "C", "C", "C", "C", "Si", "Si", "Si", "Si", "C", "C", "C", "C", "Si", "Si", "Si", "Si", "C", "C", "C", "C", "Si", "Si", "Si", "Si", "C", "C", "C", "C", "Si", "Si", "Si", "Si", "C", "C", "C", "C", "Si", "Si", "Si", "Si", "C", "C", "C", "C", "Si", "Si", "Si", "Si", "C", "C", "C", "C", "Si", "Si", "Si", "Si", "C", "C", "C", "C", "Si", "Si", "Si", "Si", "C", "C", "C", "C", "Si", "Si", "Si", "Si", "C", "C", "C", "C", "Si", "Si", "Si", "Si", "C", "C", "C", "C", "Si", "Si", "Si", "Si", "C", "C", "C", "C", "Si", "Si", "Si", "Si", "C", "C", "C", "C", "Si", "Si", "Si", "Si", "C", "C", "C", "C", "Si", "Si", "Si", "Si", "C", "C", "C", "C", "Si", "Si", "Si", "Si", "C", "C", "C", "C", "Si", "Si", "Si", "Si", "C", "C", "C", "C", "Si", "Si", "Si", "Si", "C", "C", "C", "C", "Si", "Si", "Si", "Si", "C", "C", "C", "C", "Si", "Si", "Si", "Si", "C", "C", "C", "C"], "cell": [[-9.2314, 0.0, 10.075], [9.2314, 0.0, 10.075], [9.2314, 10.6595, 0.0]], "positions": [[-4.61, 2.68, 20.16], [-6.15, 0.0, 16.73], [-6.15, 1.76, 12.58], [-4.45, 0.99, 17.68], [-6.15, 0.0, 11.92], [-6.16, 0.0, 14.88], [-6.16, 1.6, 14.48], [-4.59, 0.9, 19.56], [-1.53, 2.67, 20.15], [-3.12, 0.01, 15.11], [-3.08, 1.78, 12.59], [-1.5, 0.89, 17.63], [-3.08, 0.0, 11.96], [-3.01, 0.0, 17.0], [-3.07, 1.78, 14.49], [-1.53, 0.89, 19.53], [-3.07, 5.34, 20.15], [-4.63, 2.62, 15.11], [-4.62, 4.44, 12.59], [-3.05, 3.59, 17.63], [-4.62, 2.66, 11.96], [-4.58, 2.73, 17.0], [-4.63, 4.41, 14.49], [-3.07, 3.56, 19.53], [1.53, 2.68, 10.09], [0.05, 0.01, 5.04], [0.0, 1.78, 2.52], [1.37, 0.99, 7.6], [0.01, 0.0, 1.89], [-0.07, 0.0, 6.93], [-0.01, 1.78, 4.41], [1.52, 0.9, 9.48], [1.54, 2.66, 20.15], [-0.01, 0.0, 15.11], [0.0, 1.78, 12.6], [1.54, 0.89, 17.62], [-0.01, 0.0, 11.97], [0.02, 0.0, 17.0], [0.0, 1.78, 14.49], [1.54, 0.89, 19.52], [0.0, 5.33, 20.15], [-1.53, 2.67, 15.12], [-1.54, 4.44, 12.6], [0.0, 3.55, 17.63], [-1.54, 2.66, 11.96], [-1.53, 2.67, 17.0], [-1.53, 4.45, 14.49], [0.0, 3.55, 19.53], [-1.54, 8.0, 20.15], [-3.08, 5.32, 15.11], [-3.07, 7.1, 12.6], [-1.53, 6.23, 17.63], [-3.08, 5.33, 11.97], [-3.07, 5.35, 17.0], [-3.07, 7.1, 14.49], [-1.53, 6.22, 19.53], [4.62, 2.66, 20.14], [3.08, 0.0, 15.11], [3.08, 1.78, 12.59], [4.61, 0.88, 17.62], [3.08, 0.0, 11.95], [3.07, 0.0, 16.99], [3.08, 1.78, 14.49], [4.62, 0.89, 19.51], [3.08, 5.32, 20.15], [1.54, 2.66, 15.11], [1.54, 4.45, 12.6], [3.08, 3.54, 17.63], [1.54, 2.67, 11.97], [1.54, 2.66, 17.0], [1.54, 4.44, 14.49], [3.08, 3.55, 19.52], [1.53, 7.99, 20.16], [0.01, 5.34, 15.11], [0.01, 7.11, 12.59], [1.52, 6.18, 17.63], [0.0, 5.33, 11.97], [-0.01, 5.31, 17.0], [0.02, 7.14, 14.49], [1.54, 6.21, 19.53], [-0.01, 10.66, 20.16], [-1.53, 8.0, 15.11], [-1.53, 9.77, 12.6], [0.0, 8.88, 17.64], [-1.53, 7.99, 11.96], [-1.54, 8.0, 17.0], [-1.5, 9.77, 14.49], [0.0, 8.89, 19.53], [7.69, 2.67, 20.15], [6.17, 0.0, 15.11], [6.16, 1.78, 12.6], [7.65, 0.89, 17.63], [6.16, 0.0, 11.97], [6.13, 0.0, 16.99], [6.16, 1.78, 14.49], [7.69, 0.89, 19.53], [6.16, 5.33, 20.15], [4.62, 2.67, 15.11], [4.62, 4.45, 12.6], [6.16, 3.54, 17.63], [4.62, 2.67, 11.97], [4.61, 2.66, 17.0], [4.62, 4.45, 14.49], [6.15, 3.55, 19.53], [4.62, 7.98, 20.16], [3.08, 5.33, 15.12], [3.08, 7.11, 12.59], [4.64, 6.18, 17.63], [3.08, 5.33, 11.96], [3.08, 5.32, 17.0], [3.08, 7.1, 14.49], [4.62, 6.21, 19.53], [3.08, 10.66, 20.13], [1.57, 8.03, 15.11], [1.56, 9.78, 12.58], [3.08, 8.69, 17.68], [1.54, 8.0, 11.96], [1.5, 7.93, 17.0], [1.69, 9.86, 14.48], [3.08, 8.86, 19.55], [9.23, 5.34, 20.15], [7.69, 2.67, 15.12], [7.69, 4.44, 12.6], [9.21, 3.59, 17.63], [7.7, 2.67, 11.97], [7.69, 2.66, 17.0], [7.69, 4.45, 14.49], [9.23, 3.56, 19.53], [7.7, 8.0, 20.15], [6.15, 5.34, 15.11], [6.15, 7.12, 12.59], [7.69, 6.23, 17.63], [6.16, 5.34, 11.97], [6.17, 5.31, 17.0], [6.13, 7.14, 14.49], [7.69, 6.22, 19.53], [6.17, 10.66, 20.16], [4.58, 8.03, 15.11], [4.6, 9.78, 12.58], [6.16, 8.88, 17.64], [4.61, 8.0, 11.96], [4.65, 7.93, 17.0], [4.46, 9.86, 14.48], [6.15, 8.88, 19.53], [12.31, 5.33, 20.15], [10.78, 2.62, 15.11], [10.77, 4.43, 12.59], [12.31, 3.56, 17.64], [10.77, 2.66, 11.96], [10.73, 2.73, 17.0], [10.78, 4.41, 14.49], [12.31, 3.55, 19.53], [10.77, 8.0, 20.15], [9.23, 5.32, 15.11], [9.23, 7.1, 12.6], [10.77, 6.22, 17.63], [9.23, 5.33, 11.97], [9.22, 5.35, 17.0], [9.23, 7.1, 14.49], [10.77, 6.22, 19.53], [9.24, 10.66, 20.15], [7.68, 8.0, 15.11], [7.68, 9.77, 12.6], [9.23, 8.88, 17.63], [7.69, 8.0, 11.96], [7.69, 8.0, 17.0], [7.66, 9.77, 14.49], [9.23, 8.88, 19.52], [13.85, 8.0, 20.14], [12.31, 5.32, 15.11], [12.31, 7.1, 12.6], [13.85, 6.22, 17.63], [12.31, 5.33, 11.96], [12.31, 5.34, 17.0], [12.31, 7.1, 14.49], [13.85, 6.22, 19.52], [12.31, 10.66, 20.13], [10.77, 7.99, 15.11], [10.77, 9.77, 12.59], [12.31, 8.88, 17.62], [10.77, 7.99, 11.97], [10.77, 8.0, 17.0], [10.76, 9.77, 14.48], [12.31, 8.88, 19.51], [15.38, 10.66, 20.15], [13.85, 7.99, 15.11], [13.85, 9.77, 12.59], [15.38, 8.88, 17.63], [13.85, 7.99, 11.97], [13.85, 8.0, 16.99], [13.85, 9.77, 14.48], [15.39, 8.88, 19.52]]}}, "run_times": ["r²SCAN relaxation of the crystal's own cell in VASP (8 atoms): 116 s on 16 vCPUs (AMD EPYC).", "r²SCAN relaxation in VASP (192 atoms): 622 s on 32 vCPUs (AMD EPYC).", "a leg of a r²SCAN trajectory in VASP, 41 runs (192 atoms): 301 to 3,691 s each on 32 vCPUs (AMD EPYC, Intel Xeon).", "r²SCAN relaxation after a trajectory, in VASP, 4 runs (192 atoms): 433 to 1,381 s each on 32 vCPUs (AMD EPYC, Intel Xeon).", "single points in VASP (r²SCAN, PBEsol, RPBE), 3 runs (192 atoms): 322 to 808 s each on 32 vCPUs (AMD EPYC, Intel Xeon).", "single point in VASP (r²SCAN), 4 runs (192 atoms): 247 to 596 s each on 32 vCPUs (AMD EPYC, Intel Xeon).", "single points in VASP (r²SCAN, HSE06), 3 runs (192 atoms): 997 to 1,263 s each on 32 vCPUs (AMD EPYC, Intel Xeon).", "r²SCAN single point in VASP, with Bader's charges by critic2 (192 atoms): 201 s on 32 vCPUs (AMD EPYC)."]}